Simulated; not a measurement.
{"formula": "C12H12CdI2N6", "space_group": "P-1", "property": "one free layer's structure and bands, and the energy to peel it off the crystal", "method": {"name": "r²SCAN+rVV10, with HSE06 for the gap that is marked so", "program": "dft", "known_error": "In our tests its exfoliation energies lay within the wide scatter of measurements for three crystals and 35% under the one measurement for a fourth, the gaps of 11 monolayers were on average a fifth narrower than tunnelling spectra give on a substrate (which itself narrows them), and the ionisation energies of three dichalcogenides were within 0.15 eV of the usual values on a substrate, so that with the narrow gaps their affinities came out 0.4 to 0.6 eV too large, while wide-gap BN's ionisation energy was 1.5 eV too small. Those tests were all without HSE06."}, "notes": ["Energies are for each Å² that the layer has in the crystal.", "The layer's other figures leave out spin–orbit coupling.", "The shortest contact between the crystal's layers is H–H.", "The layer was relaxed with about 14 Å of vacuum between its images, keeping its symmetry, and wasn't tested for distortions or unstable vibrations.", "The space group and the ground state are the bulk crystal's, as are the sizes of the errors in the later notes, though their warnings about the method hold for the layer too.", "The remaining notes are on the crystal's structure and ground state.", "The gap in r²SCAN+rVV10 is typically 20 to 30% too narrow, by our tests."], "caution": "Some of these results are doubtful; see the notes after them.", "structure": {"free_layer": {"layer_group_in_its_standard_setting": "p-1", "cell": {"a": 4.184, "b": 11.458, "gamma": 81.0}, "columns": ["element", "x", "y", "height_Å"], "atoms": [["Cd", 0.0, 0.0, 0.0], ["C", 0.8435, 0.2874, -3.387], ["C", 0.8363, 0.1889, -2.589], ["C", 0.2262, 0.5809, -2.151], ["C", 0.1026, 0.3737, -1.753], ["C", 0.2621, 0.4729, -1.306], ["C", 0.0832, 0.2766, -0.919], ["C", 0.9168, 0.7234, 0.919], ["C", 0.7379, 0.5271, 1.306], ["C", 0.8974, 0.6263, 1.753], ["C", 0.7738, 0.4191, 2.151], ["C", 0.1637, 0.8111, 2.589], ["C", 0.1565, 0.7126, 3.387], ["N", 0.977, 0.3795, -2.985], ["N", 0.9546, 0.1844, -1.342], ["N", 0.4244, 0.454, -0.201], ["N", 0.5756, 0.546, 0.201], ["N", 0.0454, 0.8156, 1.342], ["N", 0.023, 0.6205, 2.985], ["H", 0.7392, 0.2919, -4.383], ["H", 0.3358, 0.5591, -3.13], ["H", 0.7343, 0.1129, -2.932], ["H", 0.97, 0.6122, -2.341], ["H", 0.3378, 0.6499, -1.684], ["H", 0.8221, 0.7263, -0.09], ["H", 0.1779, 0.2737, 0.09], ["H", 0.6622, 0.3501, 1.684], ["H", 0.03, 0.3878, 2.341], ["H", 0.2657, 0.8871, 2.932], ["H", 0.6642, 0.4409, 3.13], ["H", 0.2608, 0.7081, 4.383], ["I", 0.5304, 0.9074, -1.818], ["I", 0.4696, 0.0926, 1.818]], "relaxed_in": "r²SCAN+rVV10"}, "bulk_crystal": {"cell": {"a": 4.063, "b": 7.872, "c": 12.34, "alpha": 91.58, "beta": 92.91, "gamma": 97.23}, "sites": [["Cd", "1a", 0, 0, 0], ["C", "2i", 0.0138, 0.6558, 0.8379], ["C", "2i", 0.0005, 0.4434, 0.2575], ["C", "2i", 0.1505, 0.1233, 0.2587], ["C", "2i", 0.1795, 0.227, 0.3537], ["C", "2i", 0.26, 0.2675, 0.5587], ["C", "2i", 0.3009, 0.1655, 0.4582], ["N", "2i", 0.0562, 0.1828, 0.1637], ["N", "2i", 0.0963, 0.3862, 0.3529], ["N", "2i", 0.442, 0.0271, 0.4511], ["H", "2i", 0.0665, 0.4275, 0.7442], ["H", "2i", 0.0177, 0.3134, 0.5557], ["H", "2i", 0.0867, 0.6069, 0.9155], ["H", "2i", 0.2051, -0.0078, 0.2603], ["H", "2i", 0.2977, 0.1934, 0.6303], ["H", "2i", 0.4434, 0.3827, 0.5636], ["I", "2i", 0.5146, 0.2222, 0.9012]], "relaxed_in": "r²SCAN+rVV10", "starting_structure": "a measured one from the Crystallography Open Database"}}, "values": {"exfoliation_energy_meV_per_Å2": null, "layer_band_gap_eV": null, "layer_spacing_in_the_crystal_Å": 7.8, "shortest_contact_between_layers_Å": 2.46}, "ground_state": {"method": "r²SCAN+rVV10", "program": "dft", "energy_above_hull_meV_per_atom": 249, "magnetic_order": "none"}, "notes_on_the_results": {"notes": ["The state of the free layer is in doubt, since its cell was still changing at our limit on its steps. So the relaxed layer's figures are unreliable, and none is given as a value. Its structure is given as its runs left it.", "The layer changes its shape when it's freed, with atoms moving by up to 0.8 Å.", "Where the edges lie is less sure than the gap, since other valleys may come close.", "In HSE06, by the DFT code, at the same positions and without spin–orbit coupling, the layer's gap is 2.30 eV, direct or nearly so. The crystal's gap in HSE06 is 2.33 eV.", "In the DFT code's r²SCAN+rVV10, the layer's gap is 1.51 eV with spin–orbit coupling and 1.60 eV without."]}, "run_times": {"this_property": ["r²SCAN+rVV10 single point, 13 runs (33 atoms): from 8 s to 13 s (both of those: 48 k-points) on 16 vCPUs (AMD EPYC), summing to 2.2 min.", "r²SCAN+rVV10 relaxation in a fixed cell, 14 runs (33 atoms): from 19 s (12 k-points, cell with vacuum, 6 steps) to 46 s (48 k-points, 21 steps) on 16 vCPUs (AMD EPYC), summing to 6.5 min.", "r²SCAN+rVV10 single point with band energies, 4 runs (33 atoms, cell with vacuum): from 13 s (12 k-points, bands at 16 k-points) to 31 s (10 k-points, bands at 61 k-points) on 16 vCPUs (AMD EPYC), summing to 88 s.", "HSE06 single point with band energies (33 atoms, 8 k-points, bands at 3 k-points, cell with vacuum): 37 s on 32 vCPUs (AMD EPYC).", "HSE06 single point with band energies (33 atoms, 30 k-points, bands at 2 k-points): 35 s on 16 vCPUs (AMD EPYC).", "r²SCAN+rVV10+SOC single point with band energies (33 atoms, 10 k-points, bands at 11 k-points, cell with vacuum): 34 s on 16 vCPUs (AMD EPYC).", "Together these used 3.3 vCPU-hours."]}}